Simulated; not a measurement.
{"material": "amorphous MgSiO₃ on monolayer WSe₂", "family": "amorphous insulators on monolayer channels", "design": {"channel": "WSe2", "host": "Mg", "guest": "Si", "share": 0.5, "nitrogen": 0}, "what": "one periodic stack of amorphous MgSiO₃ and monolayer WSe₂, with two interfaces", "formula": "Mg29W12H8O91Se24Si29", "method": "A stack is periodic, with one perfect trigonal prismatic sheet of 12 formula units between the two faces of a film of the insulator. The film was melted and quenched alone by the learned potential PET-MAD, with every mass set to 25 u, and four hydrogens on each face, which extra anions balance (two H₂O in an oxide). Restraints kept it within 21 Å, the anions apart, and each hydrogen on an anion near its face. That potential, with D3's dispersion, laid the sheet on the film and set the stack's height. Then r²SCAN+rVV10 relaxed its atoms for up to about eight steps at Γ, and r²SCAN at one other k-point lined up the sheet and the film's middle by the potentials at their atoms. The insulator's edges are medians over 6 cells of the glass alone, which PET-MAD quenched and r²SCAN relaxed. They are from PBE0 with 1/ε∞ of exact exchange, in one snapshot of PET-MAD's zero-point and 300 K vibrations. The sheet is cut from the 2H crystal, as r²SCAN+rVV10 relaxes that. Its edges are the free sheet's in HSE06, each moved as spin–orbit coupling moves r²SCAN's. The code is our DFT code, but for the crystal, the spin–orbit shifts and the glass's ε∞, which are VASP's.", "check_against_measurements": {"summary": "This method failed its check, against 20 barriers for holes by photoemission on MoS₂ and WS₂ of one or more layers. A change of insulator was 1.31 eV off (root mean square), where 0.5 was allowed and predicting no change gives 1.28. The values were 1.0 eV off, and the worst, one each of TiO₂ and ZnO, 2.5 eV. Three changes of channel on silica were 0.95 eV off, against 0.57. Six conduction edges by internal photoemission were from 0.4 eV too low to 1.4 eV too high. These figures are from before hydrogen was tethered to the anions in the melt. The channel's gap, which the barrier for electrons subtracts, is unchecked, as are the density, the permittivity and the bonds.", "properties": {}}, "caveats": ["The barriers rest on the dipoles of the film's faces, which the potential and the assumed amount of hydrogen set, and the standard errors leave that out. The potential feels no long-range field, and nothing keeps a film unpolarised. So a stack's barriers are for the film's middle, between faces whose own can differ by 2 eV. An insulator that is grown on a sheet may meet it quite differently, and its screening of the sheet's gap isn't included.", "A stack has a gap if r²SCAN gives it over 0.3 eV at its one k-point. The others are averaged in, and the mean is unsound if they are the majority.", "By our own rule, a cell is partly crystallised if its cations' strongest Bragg peak is over half a perfect crystal's. Glassy ones have 0.15 to 0.4 of it, and some lie between.", "The hybrid's gaps of these glasses can miss those of real films by about 2 eV either way. Silica's is 9.9 eV against a measured 8.9 (Afanas'ev and Stesmans, 2000).", "The quick quench leaves defects in some films, such as molecules of water, or silicon with under four anions."], "against_photoemission": "This very pair wasn't compared. In the check's SiO₂ on multilayer WSe₂, the insulator's conduction edge over the channel's valence edge is 0.41 eV below one group's measured value. This design may miss by another amount.", "this_stack": {"electron_barrier_ev": 2.098, "hole_barrier_ev": 4.0, "r2scan_gap_at_one_k_point_ev": 2.307}, "mean_of_all_stacks": {"electron_barrier_ev": 2.316, "hole_barrier_ev": 3.781, "percent_with_a_gap": 100.0}, "partly_crystallised": false, "strongest_bragg_peak_of_the_cations": 0.149, "closest_pair_across_without_hydrogen": {"atoms": "Se–O", "angstrom": 3.08}, "hydrogens_on_no_anion": 0, "oxygens_with_two_or_more_hydrogens": 0, "silicons_with_under_four_anions": 0, "quench_ps": 15.0, "structure_from_learned_potential": {"lattice_angstrom": [[11.424, 0.0, 0.0], [-5.712, 9.894, 0.0], [0.0, 0.0, 27.482]], "sites_fractional": [["W", 0.1546, 0.6526, 0.0578], ["Se", 0.8207, 0.3181, 0.9971], ["Se", 0.8202, 0.3194, 0.1183], ["W", 0.3211, 0.9859, 0.0577], ["Se", 0.9884, 0.6529, 0.9971], ["Se", 0.9877, 0.6519, 0.1179], ["W", 0.1543, 0.1528, 0.0579], ["Se", 0.8223, 0.8201, 0.9987], ["Se", 0.821, 0.8187, 0.1184], ["W", 0.3191, 0.4845, 0.0586], ["Se", 0.987, 0.1523, 0.9977], ["Se", 0.9876, 0.1527, 0.1188], ["W", 0.487, 0.8191, 0.0584], ["Se", 0.154, 0.4854, 0.9975], ["Se", 0.153, 0.4858, 0.1189], ["W", 0.4846, 0.3165, 0.0571], ["Se", 0.1545, 0.9861, 0.9971], ["Se", 0.1546, 0.9862, 0.1185], ["W", 0.6527, 0.6527, 0.058], ["Se", 0.3193, 0.3193, 0.997], ["Se", 0.3203, 0.3181, 0.1187], ["W", 0.8207, 0.9866, 0.0584], ["Se", 0.4848, 0.6511, 0.9984], ["Se", 0.4869, 0.6523, 0.1189], ["W", 0.6537, 0.1519, 0.0578], ["Se", 0.3217, 0.8192, 0.9973], ["Se", 0.3203, 0.8194, 0.1187], ["W", 0.8215, 0.4853, 0.0572], ["Se", 0.4877, 0.1512, 0.9968], ["Se", 0.487, 0.1523, 0.1182], ["W", 0.9892, 0.8194, 0.0581], ["Se", 0.6535, 0.486, 0.9973], ["Se", 0.6515, 0.4831, 0.1162], ["W", 0.9872, 0.3191, 0.0581], ["Se", 0.6539, 0.9848, 0.9975], ["Se", 0.654, 0.9861, 0.1188], ["O", 0.2261, 0.2052, 0.7043], ["Si", 0.3346, 0.0314, 0.4949], ["Mg", 0.1912, 0.5772, 0.7323], ["O", 0.6326, 0.6318, 0.664], ["O", 0.5529, 0.3502, 0.5185], ["Si", 0.7973, 0.0928, 0.4164], ["Si", 0.8329, 0.5869, 0.2659], ["O", 0.4554, 0.9216, 0.7738], ["Mg", 0.0063, 0.1079, 0.6133], ["O", 0.2506, 0.0266, 0.5416], ["O", 0.7609, 0.6184, 0.3996], ["Mg", 0.7776, 0.4684, 0.5225], ["O", 0.6989, 0.5514, 0.2988], ["O", 0.9931, 0.5921, 0.5236], ["Si", 0.6855, 0.5559, 0.7], ["O", 0.867, 0.4638, 0.2725], ["O", 0.4728, 0.1544, 0.698], ["O", 0.9332, 0.1333, 0.3857], ["O", 0.8286, 0.6657, 0.7294], ["O", 0.8201, 0.5904, 0.581], ["O", 0.9597, 0.725, 0.2865], ["O", 0.3326, 0.2956, 0.7868], ["Mg", 0.4546, 0.8734, 0.4034], ["O", 0.0642, 0.2701, 0.6613], ["O", 0.7313, 0.7916, 0.3415], ["Mg", 0.6404, 0.2591, 0.657], ["Mg", 0.914, 0.5017, 0.6671], ["O", 0.3434, 0.639, 0.7817], ["O", 0.606, 0.7755, 0.2531], ["O", 0.0223, 0.3619, 0.7411], ["Mg", 0.4263, 0.172, 0.3876], ["Si", 0.2256, 0.3354, 0.6784], ["Si", 0.1179, 0.6735, 0.3848], ["Si", 0.7472, 0.3351, 0.4166], ["Si", 0.6505, 0.801, 0.3877], ["Si", 0.941, 0.6378, 0.7618], ["O", 0.5768, 0.4743, 0.7443], ["Mg", 0.3565, 0.5885, 0.4379], ["O", 0.8259, 0.4091, 0.4646], ["Si", 0.1803, 0.9557, 0.594], ["O", 0.035, 0.5786, 0.4292], ["O", 0.2341, 0.4121, 0.5477], ["Mg", 0.6539, 0.8896, 0.5044], ["O", 0.1434, 0.2542, 0.3238], ["O", 0.3556, 0.6004, 0.6159], ["Mg", 0.1138, 0.8953, 0.4394], ["O", 0.4975, 0.5155, 0.5623], ["Si", 0.476, 0.7869, 0.7781], ["O", 0.1364, 0.228, 0.4785], ["Mg", 0.6882, 0.6519, 0.5959], ["O", 0.933, 0.8029, 0.4619], ["O", 0.5985, 0.3175, 0.4122], ["O", 0.0483, 0.8175, 0.5763], ["O", 0.4898, 0.7076, 0.3809], ["O", 0.2755, 0.9404, 0.6342], ["Si", 0.45, 0.0299, 0.3125], ["O", 0.017, 0.3741, 0.4966], ["O", 0.7451, 0.1969, 0.4059], ["O", 0.0553, 0.125, 0.7846], ["O", 0.0581, 0.7828, 0.7851], ["Mg", 0.3432, 0.1572, 0.6491], ["O", 0.5021, 0.2132, 0.6023], ["Si", 0.6878, 0.9182, 0.6005], ["O", 0.0819, 0.9525, 0.8529], ["Mg", 0.4639, 0.694, 0.6753], ["Si", 0.9358, 0.2638, 0.6962], ["O", 0.2754, 0.8744, 0.4735], ["O", 0.6685, 0.9528, 0.3915], ["O", 0.8424, 0.1183, 0.7227], ["O", 0.3164, 0.3536, 0.6292], ["Mg", 0.5807, 0.6317, 0.2955], ["O", 0.3564, 0.2967, 0.3757], ["Mg", 0.3814, 0.9411, 0.6953], ["Si", 0.6298, 0.7315, 0.8482], ["O", 0.3187, 0.7947, 0.5578], ["O", 0.2745, 0.7199, 0.3879], ["Si", 0.3487, 0.4756, 0.5889], ["O", 0.4362, 0.0123, 0.3724], ["Si", 0.564, 0.2288, 0.5494], ["O", 0.6405, 0.7596, 0.9069], ["O", 0.5788, 0.8761, 0.6445], ["O", 0.315, 0.7428, 0.6903], ["O", 0.4294, 0.4681, 0.4674], ["O", 0.0512, 0.6099, 0.6178], ["O", 0.0816, 0.7939, 0.3777], ["Mg", 0.7006, 0.9539, 0.2856], ["O", 0.6941, 0.7793, 0.443], ["Mg", 0.9225, 0.9708, 0.8284], ["O", 0.305, 0.9651, 0.2873], ["O", 0.3912, 0.4901, 0.3099], ["O", 0.2955, 0.9318, 0.8373], ["Si", 0.9794, 0.1887, 0.3288], ["Mg", 0.2925, 0.2801, 0.4437], ["O", 0.2943, 0.0941, 0.4484], ["O", 0.7243, 0.2876, 0.5522], ["Mg", 0.1614, 0.7837, 0.289], ["Mg", 0.317, 0.6177, 0.3354], ["Si", 0.2866, 0.3717, 0.3474], ["O", 0.5137, 0.1691, 0.8064], ["O", 0.2195, 0.0341, 0.7672], ["Si", 0.2027, 0.1686, 0.764], ["O", 0.2852, 0.7078, 0.2801], ["Mg", 0.8151, 0.1838, 0.532], ["O", 0.8892, 0.0725, 0.292], ["Mg", 0.8876, 0.7496, 0.3491], ["O", 0.9852, 0.1982, 0.5579], ["O", 0.8092, 0.6084, 0.2095], ["O", 0.9525, 0.3168, 0.3219], ["Si", 0.098, 0.2972, 0.5197], ["Mg", 0.6493, 0.4508, 0.3601], ["Si", 0.9243, 0.438, 0.323], ["O", 0.02, 0.5933, 0.7247], ["O", 0.8438, 0.3043, 0.6638], ["Si", 0.7808, 0.6978, 0.4502], ["O", 0.7924, 0.0644, 0.4731], ["Mg", 0.7069, 0.5842, 0.8008], ["O", 0.1496, 0.0665, 0.6173], ["O", 0.8273, 0.9768, 0.6331], ["O", 0.6781, 0.0165, 0.5609], ["O", 0.4921, 0.1039, 0.5096], ["O", 0.7214, 0.4527, 0.6724], ["O", 0.8475, 0.5405, 0.8036], ["Mg", 0.4072, 0.4936, 0.7763], ["Mg", 0.4875, 0.2675, 0.7573], ["O", 0.6761, 0.7972, 0.5644], ["O", 0.5452, 0.5762, 0.8308], ["O", 0.6941, 0.5902, 0.495], ["O", 0.8148, 0.422, 0.3646], ["O", 0.5579, 0.8155, 0.8302], ["Si", 0.9826, 0.6563, 0.5771], ["O", 0.2519, 0.458, 0.3864], ["Mg", 0.2608, 0.7181, 0.6216], ["Si", 0.3208, 0.7697, 0.5026], ["O", 0.5764, 0.7916, 0.7357], ["O", 0.4598, 0.8005, 0.4736], ["Mg", 0.9386, 0.2056, 0.7857], ["O", 0.2945, 0.4699, 0.7104], ["O", 0.0651, 0.5798, 0.3351], ["O", 0.7794, 0.784, 0.8255], ["O", 0.2172, 0.6115, 0.4854], ["O", 0.8526, 0.0919, 0.8408], ["O", 0.5582, 0.9939, 0.2919], ["Si", 0.5332, 0.4792, 0.5081], ["O", 0.5058, 0.2038, 0.3137], ["Si", 0.4588, 0.0191, 0.8214], ["Si", 0.0437, 0.5231, 0.4823], ["O", 0.5433, 0.0125, 0.8683], ["Si", 0.1667, 0.9197, 0.8097], ["Mg", 0.7223, 0.9387, 0.6964], ["H", 0.4567, 0.2209, 0.2889], ["H", 0.5427, 0.7617, 0.2277], ["H", 0.3679, 0.7836, 0.2682], ["H", 0.7398, 0.5336, 0.1913], ["H", 0.5415, 0.9269, 0.8706], ["H", 0.134, 0.9903, 0.8821], ["H", 0.7664, 0.072, 0.8538], ["H", 0.6935, 0.7294, 0.9243]]}, "structure_after_r2scan": {"lattice_angstrom": [[11.424, 0.0, 0.0], [-5.712, 9.894, 0.0], [0.0, 0.0, 27.482]], "sites_fractional": [["W", 0.1423, 0.6038, 0.0583], ["Se", 0.8085, 0.2703, 0.9973], ["Se", 0.8089, 0.2708, 0.1192], ["W", 0.3094, 0.9373, 0.0582], ["Se", 0.9761, 0.6037, 0.9973], ["Se", 0.9765, 0.6037, 0.1192], ["W", 0.1413, 0.1037, 0.0583], ["Se", 0.8103, 0.7707, 0.9986], ["Se", 0.8092, 0.7721, 0.1187], ["W", 0.3083, 0.4366, 0.0588], ["Se", 0.9752, 0.1041, 0.9973], ["Se", 0.975, 0.1039, 0.1192], ["W", 0.4754, 0.7703, 0.0584], ["Se", 0.1423, 0.437, 0.9977], ["Se", 0.1414, 0.4369, 0.1193], ["W", 0.4735, 0.2683, 0.0579], ["Se", 0.1424, 0.9373, 0.9976], ["Se", 0.1424, 0.9372, 0.1191], ["W", 0.6412, 0.604, 0.0584], ["Se", 0.3077, 0.2703, 0.9974], ["Se", 0.3079, 0.2693, 0.1192], ["W", 0.8087, 0.9384, 0.0581], ["Se", 0.4736, 0.6026, 0.998], ["Se", 0.4753, 0.6038, 0.1196], ["W", 0.6416, 0.1045, 0.0584], ["Se", 0.3093, 0.7704, 0.9974], ["Se", 0.3087, 0.7705, 0.1192], ["W", 0.8098, 0.4373, 0.0581], ["Se", 0.4752, 0.1033, 0.997], ["Se", 0.4748, 0.1034, 0.1192], ["W", 0.9764, 0.77, 0.0585], ["Se", 0.6416, 0.4368, 0.9976], ["Se", 0.6402, 0.4348, 0.1176], ["W", 0.9751, 0.2703, 0.0583], ["Se", 0.6413, 0.9381, 0.9977], ["Se", 0.6422, 0.9377, 0.1192], ["O", 0.2313, 0.2183, 0.7048], ["Si", 0.3427, 0.0458, 0.4951], ["Mg", 0.1971, 0.5917, 0.7328], ["O", 0.6397, 0.6468, 0.6635], ["O", 0.5527, 0.3612, 0.5183], ["Si", 0.793, 0.1063, 0.4148], ["Si", 0.8257, 0.5932, 0.2656], ["O", 0.4628, 0.9356, 0.774], ["Mg", 0.0109, 0.1208, 0.6129], ["O", 0.2577, 0.04, 0.5417], ["O", 0.7708, 0.6398, 0.4012], ["Mg", 0.7842, 0.4815, 0.5214], ["O", 0.6952, 0.5596, 0.2999], ["O", 0.0013, 0.6059, 0.5227], ["Si", 0.6921, 0.5709, 0.6998], ["O", 0.8631, 0.4725, 0.2723], ["O", 0.4797, 0.1679, 0.6983], ["O", 0.9314, 0.1493, 0.3854], ["O", 0.8353, 0.6815, 0.7291], ["O", 0.8275, 0.6047, 0.5799], ["O", 0.954, 0.7321, 0.2849], ["O", 0.3399, 0.3105, 0.7869], ["Mg", 0.4542, 0.8834, 0.4028], ["O", 0.0694, 0.2832, 0.6616], ["O", 0.7299, 0.8026, 0.341], ["Mg", 0.6458, 0.2733, 0.6564], ["Mg", 0.9196, 0.5137, 0.6665], ["O", 0.3486, 0.6525, 0.7822], ["O", 0.614, 0.7825, 0.2504], ["O", 0.0276, 0.375, 0.7414], ["Mg", 0.4219, 0.1793, 0.3824], ["Si", 0.2305, 0.3482, 0.6789], ["Si", 0.1157, 0.6856, 0.386], ["Si", 0.7366, 0.3394, 0.4149], ["Si", 0.6515, 0.8118, 0.388], ["Si", 0.9475, 0.6525, 0.7612], ["O", 0.584, 0.4896, 0.7441], ["Mg", 0.3613, 0.5969, 0.4374], ["O", 0.8092, 0.4042, 0.4641], ["Si", 0.1875, 0.9696, 0.5941], ["O", 0.0376, 0.583, 0.4302], ["O", 0.2394, 0.4252, 0.5477], ["Mg", 0.6621, 0.9088, 0.5044], ["O", 0.1397, 0.2661, 0.3225], ["O", 0.3599, 0.6138, 0.616], ["Mg", 0.116, 0.9093, 0.4429], ["O", 0.5018, 0.5296, 0.5625], ["Si", 0.4819, 0.7999, 0.7787], ["O", 0.1416, 0.2409, 0.4786], ["Mg", 0.6966, 0.6684, 0.5953], ["O", 0.9367, 0.8186, 0.4677], ["O", 0.5897, 0.3266, 0.4086], ["O", 0.0568, 0.8307, 0.5761], ["O", 0.4904, 0.7163, 0.3823], ["O", 0.2818, 0.9539, 0.6346], ["Si", 0.4372, 0.0205, 0.3114], ["O", 0.0257, 0.3914, 0.4968], ["O", 0.7321, 0.2014, 0.4008], ["O", 0.0625, 0.1397, 0.7857], ["O", 0.0666, 0.7968, 0.784], ["Mg", 0.3478, 0.1689, 0.6501], ["O", 0.504, 0.2266, 0.6027], ["Si", 0.693, 0.9331, 0.6007], ["O", 0.0876, 0.9642, 0.8528], ["Mg", 0.4694, 0.7076, 0.6754], ["Si", 0.941, 0.2759, 0.6967], ["O", 0.283, 0.8881, 0.4743], ["O", 0.6677, 0.9623, 0.3914], ["O", 0.8491, 0.1302, 0.7231], ["O", 0.321, 0.3671, 0.6294], ["Mg", 0.5766, 0.6368, 0.293], ["O", 0.3459, 0.2992, 0.3758], ["Mg", 0.3902, 0.9551, 0.696], ["Si", 0.6336, 0.7433, 0.8496], ["O", 0.3274, 0.8099, 0.5586], ["O", 0.2726, 0.7303, 0.3864], ["Si", 0.3531, 0.4887, 0.5892], ["O", 0.4248, 0.0146, 0.3715], ["Si", 0.5682, 0.2437, 0.55], ["O", 0.639, 0.7663, 0.9084], ["O", 0.5838, 0.8912, 0.6448], ["O", 0.3214, 0.7565, 0.6908], ["O", 0.4345, 0.4805, 0.4669], ["O", 0.0574, 0.6213, 0.6171], ["O", 0.0761, 0.8037, 0.3822], ["Mg", 0.6985, 0.9563, 0.2859], ["O", 0.6999, 0.7958, 0.4434], ["Mg", 0.9291, 0.9851, 0.8299], ["O", 0.2931, 0.9489, 0.2854], ["O", 0.3918, 0.4978, 0.311], ["O", 0.3014, 0.9427, 0.8372], ["Si", 0.9766, 0.2028, 0.3283], ["Mg", 0.2991, 0.288, 0.4451], ["O", 0.2989, 0.1059, 0.4489], ["O", 0.7287, 0.3047, 0.5548], ["Mg", 0.1509, 0.7685, 0.2838], ["Mg", 0.3159, 0.6254, 0.3357], ["Si", 0.2824, 0.3795, 0.3475], ["O", 0.5174, 0.182, 0.8067], ["O", 0.2257, 0.0484, 0.7678], ["Si", 0.2094, 0.1829, 0.7647], ["O", 0.2698, 0.688, 0.2762], ["Mg", 0.8193, 0.2023, 0.5317], ["O", 0.8846, 0.0861, 0.292], ["Mg", 0.8922, 0.7659, 0.3482], ["O", 0.9889, 0.2122, 0.5577], ["O", 0.7929, 0.6059, 0.2094], ["O", 0.9534, 0.333, 0.3222], ["Si", 0.1028, 0.3101, 0.5198], ["Mg", 0.6537, 0.4763, 0.3637], ["Si", 0.9204, 0.4507, 0.3235], ["O", 0.0248, 0.6061, 0.724], ["O", 0.8489, 0.3162, 0.6642], ["Si", 0.787, 0.7159, 0.4523], ["O", 0.7926, 0.0848, 0.472], ["Mg", 0.7145, 0.601, 0.8011], ["O", 0.1551, 0.0797, 0.6171], ["O", 0.8324, 0.9889, 0.6331], ["O", 0.6859, 0.034, 0.5615], ["O", 0.5, 0.1185, 0.51], ["O", 0.7278, 0.4673, 0.6721], ["O", 0.8546, 0.5561, 0.8033], ["Mg", 0.4136, 0.5077, 0.7764], ["Mg", 0.4949, 0.2821, 0.7574], ["O", 0.68, 0.8121, 0.5642], ["O", 0.5506, 0.5894, 0.8304], ["O", 0.6971, 0.6035, 0.4956], ["O", 0.8116, 0.435, 0.3651], ["O", 0.5629, 0.8276, 0.8307], ["Si", 0.9897, 0.6694, 0.5765], ["O", 0.2503, 0.4688, 0.3861], ["Mg", 0.2669, 0.7327, 0.6222], ["Si", 0.334, 0.7892, 0.5033], ["O", 0.5818, 0.8039, 0.7361], ["O", 0.471, 0.8211, 0.4738], ["Mg", 0.944, 0.2189, 0.7865], ["O", 0.2998, 0.4831, 0.7106], ["O", 0.0585, 0.596, 0.3353], ["O", 0.785, 0.798, 0.8279], ["O", 0.2324, 0.6299, 0.4856], ["O", 0.8587, 0.1057, 0.842], ["O", 0.5468, 0.9815, 0.2948], ["Si", 0.5371, 0.4924, 0.5084], ["O", 0.4904, 0.1917, 0.3087], ["Si", 0.4648, 0.0323, 0.8216], ["Si", 0.0638, 0.5435, 0.4836], ["O", 0.5506, 0.0275, 0.8683], ["Si", 0.1733, 0.9327, 0.8097], ["Mg", 0.7286, 0.9507, 0.6968], ["H", 0.4496, 0.2118, 0.2817], ["H", 0.5758, 0.7743, 0.2187], ["H", 0.3494, 0.7525, 0.2588], ["H", 0.7294, 0.5247, 0.1922], ["H", 0.547, 0.9415, 0.8719], ["H", 0.13, 0.9844, 0.8844], ["H", 0.773, 0.0859, 0.8556], ["H", 0.7049, 0.7521, 0.9252]]}, "definitions": "The barrier for holes is the channel's valence edge less the insulator's, and that for electrons is the insulator's conduction edge less the channel's. By our own rule, the glass's valence edge passes over one filled level for every 20 anions, which in oxides usually puts it 0.2 to 0.7 eV under the highest, and with nitrogen can put it further. Its conduction edge passes over up to as many empty levels that are spread over fewer than ten atoms.", "run_times": ["r²SCAN and HSE06 on the channel in our DFT code, 2 runs (3 to 12 atoms): 24 to 45 s each on 16 vCPUs (AMD EPYC, Intel Xeon).", "melt, quench and vibrations of the glass with PET-MAD, 6 runs (120 atoms): 3,242 to 4,259 s each on 4 vCPUs (AMD EPYC).", "r²SCAN relaxation of the glass in our DFT code, 6 runs (120 atoms): 161 to 710 s each on 16 vCPUs (Intel Xeon).", "levels of the glass in our DFT code, once with HSE06 and twice with dielectric-dependent PBE0, 6 runs (120 atoms): 285 to 844 s each on 16 vCPUs (AMD EPYC, Intel Xeon).", "melt and quench of the film with PET-MAD, 16 runs (157 atoms): 1,236 to 3,500 s each on 4 vCPUs (AMD EPYC, Intel Xeon).", "relaxation of the sheet on the film with PET-MAD and D3, 16 runs (193 atoms): 312 to 792 s each on 4 vCPUs (AMD EPYC, Intel Xeon).", "r²SCAN+rVV10 relaxation of the stack in our DFT code, 16 runs (193 atoms): 72 to 167 s each on 16 vCPUs (AMD EPYC, Intel Xeon)."]}